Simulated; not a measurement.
{"formula": "KScCrCl6", "space_group": "C2/c", "property": "refractive index and optical absorption", "method": {"name": "r²SCAN+U+rVV10 by independent particles, moved to HSE06's gap, without excitons, local fields, phonons or spin–orbit coupling", "program": "dft", "known_error": "We have no test on magnets, and in our tests on 54 other crystals with direct gaps over 1.2 eV, it missed the refractive index measured below the gap by 3% on average."}, "notes": ["The onsets share the error of HSE06's gap. In our tests on 44 magnetic insulators of 3d metals, HSE06 missed the measured gap, mostly an edge of absorption, by 0.7 eV on average, and was usually too wide.", "Coordinates of k are in the reciprocal axes of the conventional cell.", "The remaining notes are on the crystal's structure and ground state.", "In our tests on five chlorides and bromides, the gap in r²SCAN with a U was up to 1.5 eV too narrow.", "r²SCAN+U+rVV10 can choose the wrong magnetic order, or give one to a crystal that really has none.", "With a U, an order of the d orbitals can distort a crystal far more than it really does."], "caution": "Some of these results are doubtful; see the notes after them.", "structure": {"cell": {"a": 6.661, "b": 10.948, "c": 13.462, "beta": 92.56}, "sites": [["K", "4a", 0, 0, 0], ["Sc", "4e", 0, 0.3362, 0.25], ["Cr", "4e", 0, 0.6744, 0.25], ["Cl", "8f", 0.1251, 0.4869, 0.8569], ["Cl", "8f", 0.1711, 0.196, 0.3647], ["Cl", "8f", 0.1847, 0.1728, 0.8477]], "relaxed_in": "r²SCAN+U+rVV10 (U = 1 eV on Cr)", "starting_structure": "a calculated one from the Alexandria database"}, "values": {"refractive_index_at_long_wavelengths": 1.7, "electronic_permittivity": 2.88, "refractive_index_at_589_nm": 1.73, "refractive_index_at_589_nm_by_polarisation": {"at 34° from c": 1.69, "at 37° from a": 1.74, "along b": 1.75}, "birefringence_at_long_wavelengths": 0.049, "birefringence_at_589_nm": 0.057, "abbe_number": 34, "onset_of_direct_absorption_at_1_per_μm_eV": 3.27, "onset_above_band_gap_eV": 0.05, "onset_of_direct_absorption_at_10_per_μm_eV": 6.23, "direct_absorption_at_589_nm_per_μm": 0, "efficiency_of_an_ideal_solar_cell_0.5_μm_thick_by_direct_absorption_percent": 0.7}, "ground_state": {"method": "r²SCAN+U+rVV10", "program": "dft", "energy_above_hull_meV_per_atom": 14, "magnetic_order": "ferromagnetic", "kind_of_order_is_decided_in_this_method": false}, "notes_on_the_results": {"notes": ["Every transition is moved up by 1.67 eV, which makes the least direct gap 3.26 eV, as in HSE06. The band gap in HSE06 is 3.22 eV, and without phonons nothing is absorbed between the two.", "The transition across r²SCAN+U+rVV10's least direct gap, at a point near k = (0.23, 0.61, 0.42), is forbidden or nearly so: its Kane energy 2|p|²/m is under 0.01 eV. No transition at that point up to 3.0 eV higher has a mean Kane energy of 1 eV.", "Some polarisation reaches 1 per μm at 3.26 eV, but from 3.34 to 3.72 eV none does, and only at 4.90 eV do they all. The first polarisation lies at 17° from a and the last at 39° from c, 31° apart. In between, the strongest absorption falls back to 0.00 per μm, at 3.50 eV.", "Up to 10 eV, the mean ε₂, smoothed by 0.1 eV, has peaks of 0.30 at 3.9 eV, 0.23 at 5.0 eV, 2.7 at 6.9 eV and 3.4 at 8.5 eV.", "The shift exceeds the gap that it corrects, so the strength of the absorption near the edge is uncertain. Where that absorption is strong, the index is uncertain too, even at long wavelengths. In a magnet one shift for all transitions is crude, and those within an ion's own shell, which colour many such crystals, are missing.", "A weaker band lies below the main absorption, and the onset at 1 per μm may be either's.", "The remaining notes are on the crystal's structure and ground state.", "The crystal's relaxation began in space group P-31c with 18 atoms in the primitive cell, and didn't keep that symmetry.", "The magnetic order is undecided, since the lowest states are too close to rank with confidence."]}, "run_times": {"this_property": ["HSE06 single point with band energies (18 atoms, 24 k-points, bands at 5 k-points, spin-polarised): 42 s on 32 vCPUs (Intel Xeon).", "r²SCAN+U+rVV10 single point with independent-particle optics (18 atoms, 96 k-points, 48-point k-mesh for the optics, 188 bands, k·p interpolation between the k-points, spin-polarised): 2.1 min on 16 vCPUs (Intel Xeon).", "r²SCAN+U+rVV10 single point with independent-particle optics (18 atoms, 96 k-points, 1 k-point for the optics, 53 empty bands, spin-polarised): 97 s on 16 vCPUs (Intel Xeon).", "Together these used 82 vCPU-minutes."]}}